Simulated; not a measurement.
{"material": "amorphous SiO₂/largely crystalline HfO₂ with an oxide layer of 75% Ga and 25% Al", "family": "dipole layers between amorphous silica and largely crystalline hafnia", "design": {"dopant": "Al", "codopant": "Ga", "share": 75}, "added_cations_1e14_per_cm2": {"Al": 1.81, "Ga": 5.44}, "method": "Learned potentials made this structure. NEP89 quenched the two films, and PET-MAD relaxed them, and then, with every mass set to 25 u, melted the middle of the stack at 5000 K, held it at 3200 K for 4.5 ps, cooled it to 1400 K in 9 ps and then to 100 K, and relaxed it. r²SCAN at 500 eV (PAW, Γ point, dipole correction) then relaxed it for up to 12 steps, towards 0.12 eV/Å. Atoms tagged 0 stayed where the potentials put them, and those tagged 2 moved as one body. The undoped stacks' and crystalline oxides' values were calculated beforehand in the DFT code, with the same PAW files. A threshold shift is the vacuum step of a blank, which is the same stack with a layer of HfO₂, less this stack's.", "check_against_measurements": "This method missed its check: for six elements, differences between mean shifts were 0.32 V off, where 0.25 was allowed and predicting no change gives 0.44. That supports a large change's direction, and not its size. The other quantities are unchecked. Measured with Al alone, in other stacks: +40 mV for each 10¹⁴/cm² (Suarez-Segovia et al., IEEE Electron Device Letters), and +0.12 V for 0.56 nm of its oxide (Zheng et al., IEEE Transactions on Electron Devices, 2022). No measured shift was compared for Ga.", "limits": "There is no silicon channel, gate metal or fixed charge, and the layer was put at the interface by hand. The potentials have no explicit long-range electrostatics. PET-MAD's energies favour large dipoles more than r²SCAN's do, so it probably exaggerates differences between layers. The slab's free faces can set its gap. The melt's height is fixed by an assumed volume for each oxide, which the added thickness mostly repeats.", "note": "This is one small glass. Its step scatters from glass to glass by 0.6 to 1.2 V, depending on the layer, so only the mean of many is a prediction. A state's shares are as the DFT code divides it among the atoms, and another division would give other shares.", "zero_of_the_shifts": "The blank only adds HfO₂ to HfO₂, which should shift nothing, yet its vacuum step lies 0.26 ± 0.05 V from that of the stack with no layer, for an unknown cause. So the zero of these shifts is unsure by about that much, and those from the blank were mostly more negative than the measured ones.", "threshold_shift_of_all_cells_V": {"mean": 0.098, "standard_error": 0.073, "cells": 128, "mean_from_the_stack_with_no_layer": 0.363}, "r2SCAN": {"vacuum_step_hafnia_less_silica_eV": -1.217, "slab_gap_eV": 3.877, "highest_filled_state_shares": {"Si": 0.01, "O": 0.95, "Hf": 0.01, "Ga": 0.0, "Al": 0.03}, "lowest_empty_state_shares": {"Si": 0.05, "O": 0.51, "Hf": 0.25, "Ga": 0.18, "Al": 0.01}, "threshold_shift_V": -0.805, "largest_force_left_eV_per_angstrom": 0.257, "dopants": {"Al": {"effective_coordination_number": 4.23, "oxygen_bond_angstrom": 1.78, "share_of_its_oxygens_on_Si": 0.38, "share_of_its_oxygens_on_Hf": 0.5}, "Ga": {"effective_coordination_number": 4.32, "oxygen_bond_angstrom": 1.897, "share_of_its_oxygens_on_Si": 0.36, "share_of_its_oxygens_on_Hf": 0.59}}, "Si_O_Si_bridges": 42, "oxygens_on_one_Si": 11, "O_O_bonds": 0}, "structure_from_the_learned_potentials": {"cell_angstrom": [10.5, 10.5, 28.0], "elements": "Si O Si O Si O Si Si O O O Si O Si O O O Si O O O O Si O Si O O O O Si O O O O O O Si Si Si Si Si O O O O O Si O O O O O O O O O Si O O O Si Si O O O Si O Si O O Si Si O O Hf Hf O O Hf O Hf O O O O Hf Hf O Hf O Hf O O Hf O O O O O Hf O Hf O O O O Hf O O O O Hf O O Hf O O Hf Hf O O Hf O Hf Hf O Hf O O O Hf O O O Hf O O O O O O Hf Hf O O O O O Ga O Ga O Ga Ga O O O O Al Ga Al O Ga O", "tags": "01010000111111011111110110011001001011101000011110000010000101001101001012122112212112211222111221112121111122121111221112221212122122122212122211111111111111111111", "positions_angstrom": [[3.743, 9.258, 7.123], [2.615, 3.327, 9.904], [0.996, 9.025, 6.282], [3.993, 1.382, 10.883], [5.669, 6.847, 7.289], [3.729, 0.395, 7.337], [1.188, 6.043, 5.962], [9.689, 3.949, 5.731], [9.884, 8.858, 12.426], [1.201, 6.212, 13.09], [9.282, 5.424, 12.322], [8.76, 1.072, 9.18], [3.383, 7.453, 12.707], [1.565, 4.342, 10.596], [6.398, 7.084, 8.714], [6.795, 5.86, 13.41], [5.193, 2.671, 13.349], [7.685, 5.296, 12.219], [0.256, 4.49, 9.69], [9.205, 10.296, 10.103], [2.165, 0.524, 16.732], [0.938, 3.892, 12.043], [3.985, 4.706, 6.084], [9.12, 10.03, 14.615], [0.153, 4.961, 13.035], [5.349, 4.508, 5.158], [6.988, 3.467, 6.992], [8.866, 2.323, 10.225], [3.17, 0.032, 13.313], [10.188, 5.199, 8.397], [9.614, 4.097, 7.358], [0.696, 8.355, 14.882], [8.946, 6.193, 8.681], [3.477, 3.138, 6.322], [2.299, 5.794, 10.763], [4.702, 2.614, 8.404], [5.944, 2.726, 11.975], [9.653, 8.866, 10.828], [4.104, 2.703, 9.924], [4.295, 1.884, 7.019], [8.341, 2.152, 11.736], [2.595, 9.152, 5.974], [4.532, 5.652, 7.334], [8.241, 4.316, 5.026], [0.747, 9.041, 7.892], [5.245, 3.504, 10.752], [2.665, 6.084, 12.327], [8.358, 7.974, 10.432], [0.556, 8.279, 10.181], [8.18, 1.117, 5.987], [0.695, 7.567, 5.615], [9.844, 1.242, 7.997], [0.072, 10.287, 5.794], [0.232, 5.026, 5.145], [2.331, 9.99, 10.477], [2.716, 5.594, 5.559], [6.854, 4.629, 5.84], [5.634, 1.477, 6.207], [7.288, 1.22, 8.398], [7.447, 3.611, 12.172], [9.772, 1.103, 6.345], [9.78, 8.672, 14.094], [5.046, 8.304, 6.787], [3.22, 8.6, 8.516], [7.22, 5.708, 10.736], [7.727, 6.75, 9.603], [6.85, 6.189, 6.35], [1.738, 8.971, 9.268], [0.929, 5.877, 7.573], [10.278, 2.436, 5.547], [3.506, 10.481, 11.527], [7.044, 1.832, 6.902], [5.959, 8.365, 14.886], [2.858, 3.153, 20.962], [5.18, 1.474, 17.627], [1.61, 6.645, 22.548], [5.713, 4.899, 22.972], [5.258, 4.198, 15.408], [2.831, 10.165, 18.741], [0.463, 4.896, 22.974], [1.61, 3.147, 22.548], [4.029, 1.408, 19.318], [8.108, 3.146, 20.962], [1.521, 1.403, 18.999], [3.599, 4.865, 12.759], [9.521, 8.395, 21.444], [6.86, 3.147, 22.549], [2.614, 2.678, 14.574], [2.583, 3.227, 18.88], [0.465, 8.396, 22.968], [4.272, 8.399, 21.444], [5.387, 10.149, 21.158], [3.99, 4.915, 19.285], [5.271, 4.8, 17.442], [6.87, 8.542, 18.232], [0.465, 1.398, 22.971], [8.107, 6.65, 20.962], [9.286, 1.401, 19.258], [3.462, 8.281, 15.449], [5.162, 8.191, 16.818], [2.906, 4.901, 22.92], [7.822, 6.73, 18.72], [0.136, 6.644, 21.158], [7.576, 2.004, 14.94], [3.928, 8.362, 19.35], [1.504, 8.633, 18.726], [8.185, 10.08, 18.865], [9.233, 8.298, 19.355], [0.138, 3.148, 21.158], [2.856, 10.146, 20.96], [9.348, 3.218, 17.451], [9.522, 4.895, 21.445], [1.266, 3.364, 17.173], [6.749, 4.998, 18.864], [0.164, 1.412, 17.482], [3.96, 3.158, 17.458], [8.157, 1.401, 22.92], [1.608, 10.146, 22.545], [4.373, 8.795, 13.627], [1.256, 6.738, 17.2], [4.874, 1.272, 15.595], [9.522, 1.398, 21.444], [5.714, 1.397, 22.974], [6.858, 6.648, 22.547], [7.904, 3.101, 18.79], [2.907, 8.397, 22.919], [2.703, 6.746, 18.855], [2.906, 1.399, 22.913], [9.297, 6.69, 17.378], [8.154, 4.898, 22.917], [4.272, 4.899, 21.445], [9.223, 4.93, 19.324], [8.157, 8.398, 22.92], [8.106, 10.149, 20.963], [10.49, 4.983, 17.755], [5.386, 3.148, 21.16], [2.857, 6.648, 20.962], [5.715, 8.4, 22.971], [4.544, 9.999, 17.516], [0.134, 10.146, 21.158], [4.117, 6.58, 17.387], [4.274, 1.397, 21.442], [6.86, 10.148, 22.549], [5.386, 6.65, 21.157], [6.85, 1.084, 18.707], [6.482, 3.066, 17.317], [9.745, 10.011, 17.491], [1.444, 4.992, 19.124], [3.049, 0.972, 15.123], [4.755, 9.506, 11.765], [1.057, 3.293, 15.273], [2.437, 5.292, 15.353], [10.476, 8.231, 17.721], [3.69, 4.263, 14.443], [10.496, 1.739, 15.465], [6.868, 1.408, 11.665], [8.857, 7.398, 14.476], [9.384, 1.763, 12.823], [5.98, 2.575, 14.941], [7.208, 6.899, 14.872], [9.061, 1.251, 14.49], [6.594, 6.457, 16.637], [1.933, 7.08, 15.389], [10.348, 4.393, 14.505]]}, "structure_after_r2SCAN": {"cell_angstrom": [10.5, 10.5, 28.0], "elements": "Si O Si O Si O Si Si O O O Si O Si O O O Si O O O O Si O Si O O O O Si O O O O O O Si Si Si Si Si O O O O O Si O O O O O O O O O Si O O O Si Si O O O Si O Si O O Si Si O O Hf Hf O O Hf O Hf O O O O Hf Hf O Hf O Hf O O Hf O O O O O Hf O Hf O O O O Hf O O O O Hf O O Hf O O Hf Hf O O Hf O Hf Hf O Hf O O O Hf O O O Hf O O O O O O Hf Hf O O O O O Ga O Ga O Ga Ga O O O O Al Ga Al O Ga O", "tags": "01010000111111011111110110011001001011101000011110000010000101001101001012122112212112211222111221112121111122121111221112221212122122122212122211111111111111111111", "positions_angstrom": [[3.743, 9.258, 7.123], [2.665, 3.528, 9.876], [0.996, 9.025, 6.282], [3.912, 1.54, 10.874], [5.669, 6.847, 7.289], [3.729, 0.395, 7.337], [1.188, 6.043, 5.962], [9.689, 3.949, 5.731], [9.929, 8.919, 12.373], [1.281, 6.461, 13.056], [9.321, 5.621, 12.263], [8.753, 1.11, 9.158], [3.5, 7.583, 12.369], [1.558, 4.473, 10.559], [6.398, 7.084, 8.714], [6.772, 5.856, 13.34], [5.206, 2.848, 13.242], [7.73, 5.383, 12.173], [0.222, 4.459, 9.685], [9.206, 10.376, 10.122], [2.052, 0.559, 16.433], [0.978, 4.114, 12.058], [3.985, 4.706, 6.084], [8.967, 10.16, 14.437], [0.182, 5.196, 13.008], [5.349, 4.508, 5.158], [6.988, 3.467, 6.992], [8.86, 2.428, 10.098], [3.064, 0.054, 13.136], [10.188, 5.199, 8.397], [9.614, 4.097, 7.358], [0.434, 8.38, 15.0], [8.946, 6.193, 8.681], [3.477, 3.138, 6.322], [2.135, 5.999, 10.622], [4.702, 2.614, 8.404], [6.013, 2.846, 11.898], [9.665, 8.933, 10.779], [4.115, 2.821, 9.902], [4.295, 1.884, 7.019], [8.386, 2.253, 11.616], [2.595, 9.152, 5.974], [4.532, 5.652, 7.334], [8.241, 4.316, 5.026], [0.747, 9.041, 7.892], [5.323, 3.591, 10.657], [2.7, 6.253, 12.122], [8.374, 8.045, 10.373], [0.571, 8.338, 10.176], [8.18, 1.117, 5.987], [0.695, 7.567, 5.615], [9.844, 1.242, 7.997], [0.072, 10.287, 5.794], [0.232, 5.026, 5.145], [2.327, 10.091, 10.372], [2.716, 5.594, 5.559], [6.854, 4.629, 5.84], [5.634, 1.477, 6.207], [7.288, 1.22, 8.398], [7.539, 3.702, 12.086], [9.772, 1.103, 6.345], [9.616, 8.788, 13.988], [5.046, 8.304, 6.787], [3.22, 8.6, 8.516], [7.23, 5.785, 10.713], [7.742, 6.799, 9.576], [6.85, 6.189, 6.35], [1.746, 9.006, 9.245], [0.929, 5.877, 7.573], [10.278, 2.436, 5.547], [3.481, 10.592, 11.431], [7.044, 1.832, 6.902], [5.878, 8.442, 14.771], [2.608, 3.161, 20.614], [5.018, 1.451, 17.361], [1.359, 6.653, 22.201], [5.462, 4.908, 22.624], [5.213, 4.337, 15.17], [2.591, 10.17, 18.381], [0.213, 4.904, 22.627], [1.36, 3.156, 22.201], [3.802, 1.408, 18.992], [7.858, 3.155, 20.615], [1.307, 1.409, 18.684], [3.596, 4.982, 12.436], [9.271, 8.403, 21.096], [6.61, 3.156, 22.201], [2.599, 2.662, 14.217], [2.412, 3.228, 18.55], [0.215, 8.404, 22.621], [4.022, 8.408, 21.096], [5.137, 10.157, 20.811], [3.764, 4.928, 18.947], [5.1, 4.817, 17.168], [6.673, 8.594, 17.916], [0.215, 1.406, 22.624], [7.856, 6.659, 20.614], [9.1, 1.416, 18.915], [3.304, 8.224, 15.094], [5.014, 8.221, 16.67], [2.656, 4.909, 22.573], [7.718, 6.736, 18.392], [-0.115, 6.652, 20.811], [7.594, 2.166, 14.594], [3.704, 8.365, 18.972], [1.308, 8.611, 18.145], [8.05, 10.067, 18.522], [8.946, 8.324, 19.069], [-0.113, 3.156, 20.81], [2.606, 10.155, 20.613], [9.201, 3.226, 17.122], [9.272, 4.904, 21.098], [1.154, 3.384, 16.897], [6.57, 4.93, 18.557], [-0.01, 1.456, 17.163], [3.843, 3.148, 17.164], [7.907, 1.409, 22.572], [1.358, 10.154, 22.198], [4.379, 8.897, 13.445], [1.205, 6.555, 16.783], [4.842, 1.3, 15.318], [9.272, 1.406, 21.097], [5.464, 1.406, 22.626], [6.608, 6.657, 22.2], [7.727, 3.101, 18.434], [2.657, 8.406, 22.571], [2.486, 6.723, 18.492], [2.656, 1.408, 22.566], [9.22, 6.786, 17.038], [7.904, 4.907, 22.569], [4.022, 4.907, 21.097], [9.016, 4.986, 18.939], [7.907, 8.406, 22.573], [7.856, 10.157, 20.615], [10.337, 5.004, 17.389], [5.136, 3.156, 20.812], [2.607, 6.656, 20.614], [5.465, 8.409, 22.624], [4.333, 10.023, 17.188], [-0.117, 10.155, 20.811], [3.97, 6.576, 17.079], [4.024, 1.406, 21.095], [6.61, 10.156, 22.202], [5.136, 6.658, 20.81], [6.683, 1.114, 18.411], [6.36, 3.02, 16.872], [9.6, 10.048, 17.136], [1.223, 4.996, 18.823], [2.997, 1.008, 14.877], [4.796, 9.696, 11.644], [1.148, 3.42, 15.015], [2.468, 5.122, 15.018], [10.451, 8.294, 16.876], [3.766, 4.18, 14.044], [10.503, 1.862, 15.152], [6.908, 1.515, 11.593], [8.68, 7.521, 14.274], [9.505, 1.819, 12.602], [6.021, 2.707, 14.912], [7.078, 6.954, 14.762], [9.064, 1.375, 14.244], [6.503, 6.472, 16.479], [1.932, 6.924, 15.066], [10.369, 4.642, 14.483]]}, "run_times": ["melt and quench of 2 cells with the learned potential PET-MAD, 64 runs (164 atoms): 2,758 to 4,999 s each on 4 vCPUs (AMD EPYC, Intel Xeon).", "r²SCAN relaxation, 128 runs (164 atoms): 114 to 558 s each on 16 vCPUs (AMD EPYC, Intel Xeon).", "HSE06 single point, 4 runs (164 atoms): 427 to 525 s each on 16 vCPUs (AMD EPYC)."]}